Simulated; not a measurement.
{"material": "amorphous SiO₂/largely crystalline HfO₂ with an oxide layer of Zr, at 3.6×10¹⁴ cations/cm²", "family": "thinner and thicker dipole layers between amorphous silica and largely crystalline hafnia", "design": {"dopant": "Zr", "codopant": null, "share": 50, "cations": 4}, "added_cations_1e14_per_cm2": {"Zr": 3.63}, "method": "Learned potentials made this structure. NEP89 quenched the two films, and PET-MAD relaxed them, and then, with every mass set to 25 u, melted the middle of the stack at 5000 K, held it at 3200 K for 4.5 ps, cooled it to 1400 K in 9 ps and then to 100 K, and relaxed it. r²SCAN at 500 eV (PAW, Γ point, dipole correction) then relaxed it for up to 12 steps, towards 0.12 eV/Å. Atoms tagged 0 stayed where the potentials put them, and those tagged 2 moved as one body. The undoped stacks' and crystalline oxides' values were calculated beforehand in the DFT code, with the same PAW files. A threshold shift is the vacuum step of a blank, which is the same stack with a layer of HfO₂, less this stack's. The blank's layer has as many cations as this one. What HSE06 adds to the blank is taken from a blank with eight. No cell was tested for whether bonds still join the silica to the hafnia.", "check_against_measurements": "At this dose the method failed its check. With La, Al and Y, mean shifts from the blank were 0.165 V off, where predicting no shift gives 0.166, though the three came out in the measured order. From the stack with no layer, which wasn't the check's zero, they were 0.05 V off. The measured values were interpolated or scaled from other doses, and the other elements and quantities are unchecked at this one. No measured shift was compared for Zr.", "limits": "There is no silicon channel, gate metal or fixed charge, and the layer was put at the interface by hand. The potentials have no explicit long-range electrostatics. PET-MAD's energies favour large dipoles more than r²SCAN's do, so it probably exaggerates differences between layers. The slab's free faces can set its gap. The melt's height is fixed by an assumed volume for each oxide, which the added thickness mostly repeats.", "note": "This is one small glass. Its step scatters from glass to glass by 0.6 to 1.2 V, depending on the layer, so only the mean of many is a prediction. A state's shares are as the DFT code divides it among the atoms, and another division would give other shares.", "zero_of_the_shifts": "The blank only adds HfO₂ to HfO₂, which should shift nothing, yet its vacuum step lies 0.21 ± 0.05 V from that of the stack with no layer, for an unknown cause. So the zero of these shifts is unsure by about that much, and those from the blank were mostly more negative than the measured ones. This layer's mean shift is negative from the blank and positive from the stack with no layer, so the calculation doesn't show which way it moves a threshold.", "threshold_shift_of_all_cells_V": {"mean": -0.005, "standard_error": 0.066, "cells": 126, "mean_from_the_stack_with_no_layer": 0.207}, "r2SCAN": {"vacuum_step_hafnia_less_silica_eV": -1.485, "slab_gap_eV": 4.243, "highest_filled_state_shares": {"Si": 0.0, "O": 0.95, "Hf": 0.04, "Zr": 0.0}, "lowest_empty_state_shares": {"Si": 0.0, "O": 0.41, "Hf": 0.48, "Zr": 0.12}, "threshold_shift_V": 0.883, "largest_force_left_eV_per_angstrom": 0.115, "dopants": {"Zr": {"effective_coordination_number": 4.33, "oxygen_bond_angstrom": 2.008, "share_of_its_oxygens_on_Si": 0.41, "share_of_its_oxygens_on_Hf": 0.53}}, "Si_O_Si_bridges": 43, "oxygens_on_one_Si": 10, "O_O_bonds": 0}, "structure_from_the_learned_potentials": {"cell_angstrom": [10.5, 10.5, 28.0], "elements": "Si Si O O O O O Si O O Si O O O Si O O O Si O O Si Si O O O O Si O O O O Si O Si O Si O Si O O O O O Si O Si Si Si O O Si Si O O O O O O Si O O O O O Si O Si Si O Si O O O O Hf O Hf Hf Hf O O O O O O Hf Hf Hf O O O Hf Hf Hf O O O O O Hf O O O O Hf Hf O O Hf O Hf O O O Hf Hf O O O Hf Hf O O Hf O Hf Hf O Hf O Hf O O O O O O O O O O O O O O Zr O Zr O O O Zr O Zr O", "tags": "000111010100000011001001000110110001111011011111100000000101101100010110222122122112112112122112112122221111222212121212121111222122111111112222111111111111", "positions_angstrom": [[7.484, 8.54, 6.23], [7.099, 0.85, 6.218], [1.597, 6.34, 5.887], [5.3, 0.132, 11.913], [1.905, 7.656, 12.557], [9.86, 1.042, 11.253], [4.735, 9.194, 8.896], [1.899, 8.993, 11.64], [6.748, 2.186, 5.352], [0.364, 9.209, 11.263], [2.865, 2.581, 6.354], [6.34, 3.605, 7.462], [8.898, 7.745, 6.276], [1.711, 3.65, 5.918], [1.023, 4.974, 6.529], [5.766, 0.5, 7.118], [2.505, 5.14, 12.713], [5.66, 4.591, 12.277], [5.43, 6.338, 5.993], [4.28, 2.982, 5.714], [6.453, 2.42, 11.099], [6.027, 9.98, 8.368], [9.657, 0.68, 8.048], [9.875, 5.224, 16.697], [5.428, 6.012, 7.608], [2.886, 7.628, 7.844], [1.308, 4.886, 8.131], [1.475, 6.183, 12.066], [1.531, 6.21, 10.418], [9.919, 5.189, 6.337], [6.696, 0.239, 9.634], [6.305, 7.624, 13.943], [6.574, 5.019, 8.245], [10.076, 2.051, 8.843], [5.82, 3.424, 5.921], [1.797, 1.627, 10.131], [5.744, 1.044, 10.649], [3.895, 2.005, 13.131], [9.735, 4.612, 11.414], [6.456, 7.503, 5.563], [4.379, 1.315, 9.825], [9.708, 5.186, 9.907], [7.07, 8.876, 7.778], [8.238, 4.236, 11.844], [6.753, 4.014, 11.247], [6.549, 4.762, 9.824], [6.216, 6.694, 15.251], [4.041, 0.363, 12.933], [9.52, 10.005, 10.839], [3.097, 2.569, 7.954], [2.08, 8.963, 5.758], [1.762, 10.338, 6.588], [2.645, 7.499, 6.239], [8.332, 1.097, 7.238], [2.472, 10.2, 8.032], [7.482, 9.965, 5.418], [10.321, 6.966, 8.288], [2.679, 8.733, 10.265], [4.007, 6.961, 5.55], [0.533, 5.832, 9.21], [2.658, 10.185, 12.438], [2.395, 1.121, 5.834], [9.436, 10.033, 9.196], [3.457, 3.631, 10.397], [0.201, 0.15, 6.918], [9.241, 6.435, 7.166], [7.943, 5.784, 7.858], [0.243, 2.036, 10.347], [3.154, 8.936, 8.766], [8.307, 9.454, 11.725], [3.147, 2.304, 9.525], [5.884, 4.93, 5.265], [5.548, 4.218, 20.718], [5.55, 7.719, 20.712], [8.076, 0.725, 20.912], [10.456, 7.763, 18.675], [8.073, 7.723, 20.909], [4.292, 0.718, 22.295], [5.2, 0.564, 18.68], [9.541, 4.221, 22.307], [2.822, 7.715, 20.902], [4.072, 9.349, 18.864], [4.23, 5.614, 18.247], [0.301, 0.731, 20.714], [9.484, 2.8, 18.256], [1.398, 6.127, 19.054], [4.293, 4.216, 22.301], [7.749, 2.302, 17.151], [2.53, 9.415, 17.437], [5.581, 2.47, 22.675], [3.985, 3.042, 15.987], [0.297, 4.219, 20.724], [9.542, 7.722, 22.296], [7.985, 5.936, 17.437], [0.295, 4.473, 18.496], [3.142, 2.464, 22.73], [1.436, 9.42, 19.09], [9.004, 0.708, 17.043], [0.333, 9.473, 22.658], [4.187, 2.486, 18.738], [1.71, 9.469, 21.191], [0.299, 7.717, 20.714], [2.826, 0.722, 20.905], [3.143, 9.466, 22.716], [9.347, 5.976, 18.992], [10.418, 0.888, 18.551], [5.469, 4.122, 18.698], [1.734, 6.216, 15.169], [8.392, 5.976, 22.729], [9.545, 0.722, 22.299], [5.552, 0.729, 20.716], [1.706, 2.469, 21.204], [7.784, 9.678, 15.237], [5.581, 9.47, 22.663], [3.846, 0.564, 17.015], [6.958, 5.971, 21.201], [2.66, 2.345, 17.41], [8.073, 4.222, 20.921], [8.972, 7.735, 17.076], [3.143, 5.971, 22.727], [5.108, 7.571, 18.519], [6.96, 9.473, 21.199], [1.393, 2.496, 19.079], [6.376, 0.667, 17.05], [7.925, 9.504, 17.236], [6.726, 2.282, 19.032], [4.29, 7.716, 22.291], [1.705, 5.966, 21.203], [8.394, 9.472, 22.727], [3.193, 5.745, 16.382], [0.332, 5.973, 22.675], [6.957, 2.472, 21.206], [4.527, 10.409, 14.385], [6.915, 2.373, 15.316], [6.612, 9.372, 18.91], [3.56, 7.683, 17.041], [6.6, 6.045, 19.08], [6.312, 7.507, 16.824], [9.399, 9.551, 18.806], [0.93, 8.177, 16.866], [8.394, 2.471, 22.735], [5.581, 5.97, 22.667], [0.333, 2.468, 22.678], [2.822, 4.218, 20.918], [1.903, 4.208, 17.15], [6.919, 4.186, 17.338], [10.438, 6.858, 15.542], [7.632, 5.934, 15.408], [5.168, 1.517, 15.438], [1.346, 0.74, 17.126], [0.256, 3.365, 11.262], [10.452, 5.668, 12.426], [3.855, 3.84, 12.289], [9.593, 7.787, 14.043], [7.944, 8.706, 13.594], [4.853, 5.82, 15.306]]}, "structure_after_r2SCAN": {"cell_angstrom": [10.5, 10.5, 28.0], "elements": "Si Si O O O O O Si O O Si O O O Si O O O Si O O Si Si O O O O Si O O O O Si O Si O Si O Si O O O O O Si O Si Si Si O O Si Si O O O O O O Si O O O O O Si O Si Si O Si O O O O Hf O Hf Hf Hf O O O O O O Hf Hf Hf O O O Hf Hf Hf O O O O O Hf O O O O Hf Hf O O Hf O Hf O O O Hf Hf O O O Hf Hf O O Hf O Hf Hf O Hf O Hf O O O O O O O O O O O O O O Zr O Zr O O O Zr O Zr O", "tags": "000111010100000011001001000110110001111011011111100000000101101100010110222122122112112112122112112122221111222212121212121111222122111111112222111111111111", "positions_angstrom": [[7.484, 8.54, 6.23], [7.099, 0.85, 6.218], [1.597, 6.34, 5.887], [5.263, 0.098, 11.934], [1.851, 7.665, 12.547], [9.884, 1.016, 11.255], [4.735, 9.194, 8.896], [1.796, 8.969, 11.588], [6.748, 2.186, 5.352], [0.241, 9.122, 11.251], [2.865, 2.581, 6.354], [6.34, 3.605, 7.462], [8.898, 7.745, 6.276], [1.711, 3.65, 5.918], [1.023, 4.974, 6.529], [5.766, 0.5, 7.118], [2.41, 5.135, 12.758], [5.607, 4.642, 12.26], [5.43, 6.338, 5.993], [4.28, 2.982, 5.714], [6.386, 2.416, 11.157], [6.027, 9.98, 8.368], [9.657, 0.68, 8.048], [9.235, 5.391, 16.564], [5.428, 6.012, 7.608], [2.886, 7.628, 7.844], [1.308, 4.886, 8.131], [1.395, 6.187, 12.094], [1.488, 6.188, 10.444], [9.919, 5.189, 6.337], [6.66, 0.273, 9.63], [5.744, 7.814, 13.754], [6.574, 5.019, 8.245], [10.076, 2.051, 8.843], [5.82, 3.424, 5.921], [1.782, 1.649, 10.128], [5.704, 1.041, 10.666], [3.798, 1.977, 13.079], [9.683, 4.61, 11.395], [6.456, 7.503, 5.563], [4.332, 1.307, 9.864], [9.683, 5.163, 9.882], [7.07, 8.876, 7.778], [8.192, 4.22, 11.831], [6.699, 4.016, 11.255], [6.525, 4.737, 9.817], [5.624, 6.897, 15.071], [3.925, 0.32, 12.872], [9.453, 10.007, 10.821], [3.097, 2.569, 7.954], [2.08, 8.963, 5.758], [1.762, 10.338, 6.588], [2.645, 7.499, 6.239], [8.332, 1.097, 7.238], [2.472, 10.2, 8.032], [7.482, 9.965, 5.418], [10.321, 6.966, 8.288], [2.612, 8.716, 10.236], [4.007, 6.961, 5.55], [0.516, 5.82, 9.211], [2.536, 10.211, 12.329], [2.395, 1.121, 5.834], [9.414, 10.035, 9.179], [3.438, 3.639, 10.438], [0.201, 0.15, 6.918], [9.241, 6.435, 7.166], [7.943, 5.784, 7.858], [0.229, 2.037, 10.351], [3.154, 8.936, 8.766], [8.143, 9.564, 11.613], [3.13, 2.324, 9.534], [5.884, 4.93, 5.265], [4.831, 4.412, 20.567], [4.834, 7.913, 20.56], [7.359, 0.919, 20.761], [9.791, 7.946, 18.518], [7.356, 7.917, 20.758], [3.575, 0.912, 22.144], [4.524, 0.746, 18.518], [8.824, 4.415, 22.156], [2.105, 7.91, 20.751], [3.384, 9.54, 18.699], [3.583, 5.794, 18.036], [-0.416, 0.926, 20.563], [8.831, 2.992, 18.136], [0.724, 6.324, 18.911], [3.576, 4.411, 22.15], [7.107, 2.494, 17.044], [1.864, 9.594, 17.272], [4.865, 2.665, 22.524], [3.274, 3.205, 15.717], [-0.42, 4.413, 20.573], [8.825, 7.916, 22.145], [7.328, 6.126, 17.302], [-0.351, 4.655, 18.336], [2.425, 2.658, 22.579], [0.751, 9.627, 18.926], [8.359, 0.906, 16.914], [-0.384, 9.667, 22.507], [3.528, 2.692, 18.514], [0.993, 9.663, 21.04], [-0.418, 7.912, 20.562], [2.109, 0.916, 20.754], [2.426, 9.661, 22.565], [8.678, 6.157, 18.846], [9.777, 1.064, 18.395], [4.807, 4.324, 18.55], [1.093, 6.409, 14.996], [7.675, 6.171, 22.578], [8.828, 0.917, 22.148], [4.835, 0.923, 20.565], [0.989, 2.663, 21.053], [7.288, 9.838, 15.083], [4.864, 9.664, 22.512], [3.194, 0.746, 16.834], [6.241, 6.165, 21.05], [1.997, 2.541, 17.196], [7.356, 4.416, 20.77], [8.333, 7.912, 16.934], [2.426, 6.166, 22.576], [4.447, 7.774, 18.335], [6.243, 9.667, 21.048], [0.74, 2.677, 18.907], [5.751, 0.844, 16.926], [7.287, 9.694, 17.085], [6.038, 2.482, 18.891], [3.573, 7.91, 22.14], [0.988, 6.16, 21.052], [7.677, 9.666, 22.576], [2.578, 5.921, 16.169], [-0.385, 6.168, 22.524], [6.241, 2.667, 21.055], [4.266, 10.388, 14.363], [6.268, 2.583, 15.21], [5.918, 9.544, 18.755], [2.918, 7.867, 16.858], [5.918, 6.254, 18.928], [5.677, 7.713, 16.644], [8.719, 9.733, 18.654], [0.284, 8.342, 16.711], [7.677, 2.665, 22.584], [4.864, 6.164, 22.516], [-0.383, 2.662, 22.527], [2.105, 4.412, 20.767], [1.276, 4.421, 17.001], [6.276, 4.379, 17.212], [9.779, 7.005, 15.384], [7.031, 6.124, 15.268], [4.551, 1.678, 15.294], [0.689, 0.92, 16.952], [0.207, 3.363, 11.271], [10.362, 5.686, 12.411], [3.81, 3.884, 12.33], [8.965, 7.87, 13.838], [7.391, 8.916, 13.409], [4.265, 6.013, 15.115]]}, "run_times": ["melt and quench of 2 cells with the learned potential PET-MAD, 64 runs (156 atoms): 1,876 to 5,556 s each on 4 vCPUs (AMD EPYC, Intel Xeon).", "r²SCAN relaxation, 128 runs (156 atoms): 100 to 693 s each on 16 vCPUs (AMD EPYC, Intel Xeon).", "HSE06 single point, 4 runs (156 atoms): 367 to 879 s each on 16 vCPUs (AMD EPYC, Intel Xeon)."]}